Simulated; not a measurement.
{"formula": "Ca2Pt2Si3", "space_group": "Cmcm", "property": "plasma frequency and Fermi velocity", "method": {"name": "r²SCAN", "program": "The DFT code and BoltzTraP2 26.3.1", "known_error": "In our tests on 28 metals, its plasma frequencies missed the measured ones by 13% in the median and were mostly too high, most of all in the magnets Fe and FeSn, at 1.7 and 2.6 times the measured."}, "notes": ["BoltzTraP2 interpolated the bands from 968 irreducible k-points. The sums over the Fermi surface are at 300 K, without spin–orbit coupling. The plasma frequency is Drude's, unscreened. All electrons are taken to have one mean free path λ, which isn't calculated. Correlations that make electrons heavier are left out."], "values": {"plasma_frequency_eV": 3.11, "rms_fermi_velocity_1e5_m_per_s": 5.16, "resistivity_times_mean_free_path_1e-16_ohm_m2": 27.1, "lowest_plasma_frequency_eV": 2.57, "highest_plasma_frequency_eV": 3.62, "resistivity_times_mean_free_path_along_best_axis_1e-16_ohm_m2": 20.1, "resistivity_times_mean_free_path_along_worst_axis_1e-16_ohm_m2": 39.8}, "structure": {"cell": {"a": 4.241, "b": 17.341, "c": 6.976}, "sites": [["Ca", "4c", 0, 0.0614, 0.25], ["Ca", "4c", 0, 0.8464, 0.25], ["Pt", "8f", 0, 0.3106, 0.5478], ["Si", "4c", 0, 0.232, 0.25], ["Si", "8f", 0, 0.4403, 0.0772]], "relaxed_in": "r²SCAN", "starting_structure": "a calculated one from the Alexandria database"}, "ground_state": {"method": "r²SCAN", "program": "dft", "energy_above_hull_meV_per_atom": 102, "magnetic_order": "none"}, "notes_on_the_results": {"notes": ["The plasma frequency is 3.62 eV along a, 3.05 along c and 2.57 along b, with a root mean square of 3.11. On their own k-mesh, these sums have 0.25 states per eV and atom at the Fermi level.", "The resistivity times λ is 20.1 × 10⁻¹⁶ Ω m² along a, 27.9 along c and 39.8 along b, with a harmonic mean of 27.1."]}, "run_times": {"this_property": ["r²SCAN single point with band energies, 7 runs (14 atoms, 162 k-points): from 7 s (bands at 80 k-points) to 29 s (bands at 968 k-points) on 16 vCPUs (AMD EPYC), summing to 1.7 min.", "BoltzTraP2, band interpolation and Boltzmann transport, 4 runs (14 atoms, 6 bands): from 3 s (80 irreducible k-points) to 7 s (968 irreducible k-points) on 4 vCPUs (AMD EPYC), summing to 17 s.", "Together these used 28 vCPU-minutes."]}}